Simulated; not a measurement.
{"film": "amorphous SiO₂ of ordinary density, built by bond switching", "guest": "Sc", "method": "Plane-wave PAW DFT in our DFT code, at Γ, in fixed periodic cells with one added atom of the guest. Many starts were proposed by a learned potential, and r²SCAN found every structure here, with a cutoff of 330 eV, coarse grids and a held total spin. Energies are single points at those structures, with a free spin and the program's search for lower electronic states, in r²SCAN, r²SCAN+rVV10 and PBEsol at 570 eV, and in HSE06 and DD-PBE0 at 510 eV. (The cutoffs are smooth, and the program's warnings quote their upper ends, 10% higher.) Another method may prefer another site, spin or path than r²SCAN's. DD-PBE0 is PBE0 with 1/ε∞ of exact exchange, here 0.47. A full shell with a wide gap was tested for a magnetic state only in r²SCAN. There is no spin–orbit coupling, and no thermal or zero-point term. A cell's highest filled and lowest empty Kohn–Sham levels are given where they lie at the guest, shifted for its images, which can put them outside the gap.", "cells": "The film is modelled by 5 periodic cells, with no surface, which were chosen from 12 for a low energy and a wide gap. Each was built from chosen groups, with no dangling bond, by Wooten, Winer and Weaire's bond switching on our own rough springs, at a chosen 2.2 g/cm³, so its chemistry is assumed, and a deposited film has more defects. The learned potential PET-MAD-S 1.6 then relaxed each, with or without a brief anneal, and kept whichever of 50 or more local disturbances lowered it, and r²SCAN+rVV10 relaxed it to zero stress. This record uses 2 of them.", "check_against_measurements": "We found no measured energy of solution or charge level to check these against. Ten ions' bonds in silica, two silicate glasses and As₂Se₃ were a mean of 3.7% from those in X-ray absorption, and mostly too long, which missed our mark of 3%. The measured ions have compensating charges nearby, which these lack, and six are in a glass of another composition.", "known_errors": "Cells scatter by a median 0.14 eV, and in 10 trials another seed's first search moved the stablest energy by a mean of 0.15 eV (each about 6% of a typical one), and at worst by 0.65 eV. In cells four times as large, 9 energies at charge +1 moved by a mean of 0.02 eV (about 1%), 16 at +2 by 0.10 eV (2%), and 10 at higher charges by 0.25 eV (5%), and at worst by 0.53 eV. About a tenth of charged sites have a potential that is centred away from the guest, and can be further off. VASP's r²SCAN, at the same structures, differed from 21 energies of solution by a mean of 0.04 eV (1.5%). A search twice as hard found a site over 0.1 eV lower for 16 of 81 charges, and ended that much higher for 3. Real films have rarer and deeper sites, and other defects, than a few small cells do, and their density may differ.", "film_alone": {"atoms_in_a_cell": {"Si": 36, "O": 72}, "density_g_per_cm3": 2.27, "r²SCAN_permittivity_at_Γ_as_a_median_of_three_cells": {"static": 3.81, "optical": 2.13}, "gap_at_Γ_eV": {"r²SCAN": 6.45, "r²SCAN+rVV10": 6.32, "PBEsol": 5.72, "HSE06": 7.55, "DD-PBE0": 10.63}}, "definitions": "An energy of solution is that of moving one atom from its own crystal (hcp Sc, relaxed in each semilocal method on a dense mesh), or from the vacuum, to the lowest site found in a cell. Any electrons go to or from the middle of that method's gap. A real contact sets another Fermi level, and each eV higher adds the charge × 1 eV, so a negative energy needn't mean that the metal dissolves. A charge is the whole cell's, and needn't be the guest's oxidation state. Its images are corrected by Kumagai and Oba's scheme. Charges from 0 to +3 were tried. A learned potential relaxed over 100 starts in a cell, in its voids and its bonds, and at each charge r²SCAN relaxed the lowest few and some others. The guest replaces no atom, so a slow reaction with the film could end lower. A charge has values only if r²SCAN leaves no loose electron, hole or spin in the film in at least half of the cells, though the film's own bonds may take up or give a pair of electrons. A level under 0 or over the gap lies in a band. Two of the film's atoms count as bonded up to 0.33 Å over their covalent radii's sum, unless both are Si, Ge, B or P and they share two or more N, O or C neighbours. A bond is listed as broken or made only if their distance also changes by over 0.5 Å, and a metal's contacts with metals, Si or Ge aren't listed.", "stablest_charge_at_mid-gap": {"r²SCAN": "+1", "r²SCAN+rVV10": "+1", "PBEsol": "+1", "HSE06": "+1", "DD-PBE0": "+2"}, "its_mean_energy_of_solution_eV": {"from_its_crystal": {"r²SCAN": -0.92, "r²SCAN+rVV10": -1.08, "PBEsol": -0.9}, "from_the_free_atom": {"r²SCAN": -4.93, "r²SCAN+rVV10": -5.28, "PBEsol": -5.44, "HSE06": -4.72, "DD-PBE0": -4.76}}, "references'_moments_μB": {"the_free_atom": 1.0, "an_atom_of_its_crystal": {"r²SCAN": 0.7, "r²SCAN+rVV10": 0.7, "PBEsol": 0.0}}, "mean_charge_levels_over_the_valence_edge_eV": {"r²SCAN": {"+3/+2": 1.4, "+2/+1": 2.11, "+1/0": 4.78}, "r²SCAN+rVV10": {"+3/+2": 1.38, "+2/+1": 2.12, "+1/0": 4.76}, "PBEsol": {"+3/+2": 1.41, "+2/+1": 1.43, "+1/0": 4.51}, "HSE06": {"+3/+2": 2.22, "+2/+1": 3.04, "+1/0": 5.66}, "DD-PBE0": {"+3/+2": 3.89, "+2/+1": 5.37, "+1/0": 7.53}}, "methods_agree_on": {"the_stablest_charge": false, "the_sign_from_its_crystal": true, "the_sign_from_the_free_atom": true}, "by_charge": {"0": {"mean_from_its_crystal_eV": {"r²SCAN": 0.63, "r²SCAN+rVV10": 0.52, "PBEsol": 0.75}, "mean_from_the_free_atom_eV": {"r²SCAN": -3.38, "r²SCAN+rVV10": -3.67, "PBEsol": -3.79, "HSE06": -2.85, "DD-PBE0": -2.48}, "r²SCAN_lowest_sites": {"cell 1": {"from_its_crystal_eV": 0.85, "film's_bonds_changed": {"broken": {"Si–O": 2}}, "neighbours_Å": "O 1.92, O 1.93, O 2.10, O 2.13", "guest's_Bader_charge_e": 2.06, "cell's_moment_μB": 1.0, "guest's_Hirshfeld_moment_μB": 0.18, "highest_filled_level": {"over_the_film's_valence_edge_eV": 4.0, "share_on_the_guest": 0.14}, "lowest_empty_level": {"over_the_film's_valence_edge_eV": 5.6, "share_on_the_guest": 0.42}, "atoms_within_3.6_Å_of_the_guest_xyz": "O -1.05 -0.78 -1.40; O 0.84 -1.35 1.09; O 1.14 1.73 -0.39; O -0.53 1.48 1.44; Si -0.28 2.75 0.13; O -1.54 -1.64 1.99; Si 0.01 -2.14 2.19; Si -2.51 -1.38 -1.62; Si 2.54 2.02 -1.17"}, "cell 2": {"from_its_crystal_eV": 0.42, "film's_bonds_changed": {"broken": {"Si–O": 2}, "made": {"Si–Si": 1}}, "neighbours_Å": "O 1.93, O 1.93, O 2.43, O 2.49, O 2.53", "cell's_moment_μB": 1.0, "guest's_Hirshfeld_moment_μB": 0.66, "highest_filled_level": {"over_the_film's_valence_edge_eV": 5.55, "share_on_the_guest": 0.61}, "atoms_within_3.6_Å_of_the_guest_xyz": "O 0.98 -1.31 1.02; O -0.32 -1.02 -1.61; O 0.51 2.12 -1.07; O 2.38 0.75 0.02; O -0.73 2.17 1.09; Si -0.70 3.00 -0.33; O -2.18 -2.02 0.93; Si 2.13 2.16 -0.73; Si 2.11 -2.32 0.54; Si -1.44 -1.69 -2.52; O -1.24 0.69 3.19; O -2.12 2.73 -0.99; O 1.88 -2.92 -0.95; Si -1.67 2.06 2.44"}}}, "+1": {"mean_from_its_crystal_eV": {"r²SCAN": -0.92, "r²SCAN+rVV10": -1.08, "PBEsol": -0.9}, "mean_from_the_free_atom_eV": {"r²SCAN": -4.93, "r²SCAN+rVV10": -5.28, "PBEsol": -5.44, "HSE06": -4.72, "DD-PBE0": -4.7}, "r²SCAN_lowest_sites": {"cell 1": {"from_its_crystal_eV": -0.37, "charge_correction_in_that_eV": 0.46, "film's_bonds_changed": {"broken": {"Si–O": 1}}, "neighbours_Å": "O 1.86, O 2.10, O 2.11, O 2.37, O 2.47, O 2.48", "guest's_Bader_charge_e": 2.12, "cell's_moment_μB": 0, "highest_filled_level": {"over_the_film's_valence_edge_eV": 1.67, "share_on_the_guest": 0.02}, "lowest_empty_level": {"over_the_film's_valence_edge_eV": 3.88, "share_on_the_guest": 0.78}, "atoms_within_3.6_Å_of_the_guest_xyz": "O 0.94 0.79 1.40; O 1.84 -0.09 -1.02; O 0.49 -2.02 -0.40; O 0.22 1.70 -1.63; O -2.42 0.03 -0.48; O -1.69 0.02 1.81; Si 1.80 1.24 -1.94; Si -2.89 -0.70 0.96; Si 2.21 -1.86 -1.23; Si 1.01 0.76 3.01; Si -0.42 -3.33 -0.76; O -0.52 -2.47 2.48; O -1.68 -2.73 -1.57"}, "cell 2": {"from_its_crystal_eV": -1.46, "charge_correction_in_that_eV": 0.48, "film's_bonds_changed": {"broken": {"Si–O": 2}, "made": {"Si–Si": 1}}, "neighbours_Å": "O 1.86, O 1.88, O 2.26, O 2.36, O 2.41", "cell's_moment_μB": 0, "lowest_empty_level": {"over_the_film's_valence_edge_eV": 4.57, "share_on_the_guest": 0.74}, "atoms_within_3.6_Å_of_the_guest_xyz": "O 0.89 -1.37 0.89; O -0.46 -0.87 -1.60; O 2.16 0.64 -0.17; O -0.95 1.96 0.90; O 0.37 2.06 -1.19; Si 2.01 2.12 -0.90; Si -0.88 2.90 -0.49; O -2.30 -1.86 0.85; Si 2.00 -2.43 0.38; Si -1.51 -1.63 -2.57; O -1.39 0.62 3.04; Si 3.49 -0.04 0.59; Si -1.81 2.01 2.33; O 1.71 -2.96 -1.12"}}}, "+2": {"mean_from_its_crystal_eV": {"r²SCAN": 0.19, "r²SCAN+rVV10": -0.05, "PBEsol": 0.52}, "mean_from_the_free_atom_eV": {"r²SCAN": -3.82, "r²SCAN+rVV10": -4.24, "PBEsol": -4.01, "HSE06": -3.98, "DD-PBE0": -4.76}, "r²SCAN_lowest_sites": {"cell 1": {"from_its_crystal_eV": 0.16, "charge_correction_in_that_eV": 1.68, "film's_bonds_changed": "none", "neighbours_Å": "O 2.14, O 2.24, O 2.27, O 2.40, O 2.48", "guest's_Bader_charge_e": 1.67, "cell's_moment_μB": 1.0, "guest's_Hirshfeld_moment_μB": 0.85, "highest_filled_level": {"over_the_film's_valence_edge_eV": 1.98, "share_on_the_guest": 0.83}, "lowest_empty_level": {"over_the_film's_valence_edge_eV": 3.43, "share_on_the_guest": 0.82}, "atoms_within_3.6_Å_of_the_guest_xyz": "O 0.23 1.57 1.44; O 1.05 -1.70 -1.00; O -1.87 -0.38 -1.23; O -0.68 1.79 -1.45; O 2.25 -0.57 0.87; Si 2.63 -1.42 -0.50; Si -1.92 0.98 -2.19; O -2.42 1.62 1.40; Si -1.14 2.02 2.30; Si 1.40 2.78 1.15; O -1.09 -3.08 1.11; O 2.73 1.96 0.81; Si -2.47 -1.89 -1.64; Si 0.40 -3.04 -1.82"}, "cell 2": {"from_its_crystal_eV": 0.22, "charge_correction_in_that_eV": 1.69, "film's_bonds_changed": "none", "neighbours_Å": "O 2.24, O 2.31, O 2.33, O 2.33, O 2.35, O 2.42", "guest's_Bader_charge_e": 1.66, "cell's_moment_μB": 1.0, "guest's_Hirshfeld_moment_μB": 0.82, "highest_filled_level": {"over_the_film's_valence_edge_eV": 2.48, "share_on_the_guest": 0.81}, "lowest_empty_level": {"over_the_film's_valence_edge_eV": 3.58, "share_on_the_guest": 0.8}, "atoms_within_3.6_Å_of_the_guest_xyz": "O 1.48 1.65 0.31; O -0.27 -0.08 2.29; O 1.84 -1.30 -0.58; O -0.50 -2.09 -0.90; O -2.13 0.54 0.85; O -0.78 2.23 -0.52; Si 0.41 2.89 0.38; Si 0.99 -2.73 -0.48; Si -2.33 1.89 -0.08; O 1.97 0.72 -2.25; Si -1.90 0.27 2.46; Si 2.92 -0.27 -1.35; O 0.76 -3.11 1.07; O -0.09 2.85 1.89"}}}, "+3": {"mean_from_its_crystal_eV": {"r²SCAN": 2.02, "r²SCAN+rVV10": 1.73, "PBEsol": 1.97}, "mean_from_the_free_atom_eV": {"r²SCAN": -1.99, "r²SCAN+rVV10": -2.46, "PBEsol": -2.56, "HSE06": -2.43, "DD-PBE0": -3.33}, "r²SCAN_lowest_sites": {"cell 1": {"from_its_crystal_eV": 2.17, "charge_correction_in_that_eV": 3.78, "film's_bonds_changed": "none", "neighbours_Å": "O 2.03, O 2.06, O 2.10, O 2.12, O 2.14", "guest's_Bader_charge_e": 2.18, "cell's_moment_μB": 0, "lowest_empty_level": {"over_the_film's_valence_edge_eV": 0.64, "share_on_the_guest": 0.82}, "atoms_within_3.6_Å_of_the_guest_xyz": "O 0.75 -0.13 -1.88; O 0.32 1.73 1.07; O -1.74 -0.43 1.09; O 0.00 -2.02 -0.64; O -1.67 0.98 -0.93; Si -2.63 0.84 0.43; Si 0.47 -1.76 -2.21; O -0.69 -2.71 1.63; Si -2.17 -2.05 1.44; Si 0.27 -3.27 0.46; Si 1.79 2.10 1.86; Si 0.99 1.15 -2.97; Si -0.89 2.97 1.34; O -2.32 2.22 1.16; O 2.97 1.62 0.90; Si -1.95 1.54 -2.53"}, "cell 2": {"from_its_crystal_eV": 1.86, "charge_correction_in_that_eV": 3.76, "film's_bonds_changed": "none", "neighbours_Å": "O 2.13, O 2.13, O 2.19, O 2.23, O 2.25, O 2.27", "guest's_Bader_charge_e": 2.19, "cell's_moment_μB": 0, "lowest_empty_level": {"over_the_film's_valence_edge_eV": 0.55, "share_on_the_guest": 0.83}, "atoms_within_3.6_Å_of_the_guest_xyz": "O -0.25 -0.17 2.11; O 1.45 1.54 0.27; O 1.73 -1.21 -0.58; O -0.74 2.01 -0.63; O -2.10 0.44 0.69; O -0.56 -2.00 -0.93; Si 0.39 2.81 0.28; Si 0.93 -2.71 -0.56; Si -2.36 1.82 -0.21; Si -1.92 0.18 2.33; O 1.90 0.72 -2.34; Si 2.87 -0.25 -1.45; O -0.14 2.81 1.76; O 0.71 -3.14 0.97; Si 0.71 -0.80 3.39"}}}}, "run_times": ["the guest's starting places, by geometry alone, 2 runs: 8 to 10 s each on 4 vCPUs (AMD EPYC 9755).", "relaxations with a learned potential, and not DFT, 16 runs (109 atoms): 6 to 21 s each on one shared H100.", "relaxations at each charge, in r²SCAN at the searches' cutoff, in our DFT code, 2 runs (109 atoms): 103 to 105 s each on one H100.", "single points in r²SCAN, then r²SCAN+rVV10, then PBEsol, with the search for lower states, in our DFT code, 10 runs (108 to 109 atoms): 51 to 242 s each on 8 vCPUs (AMD EPYC, AMD EPYC 9755).", "single points in HSE06, then DD-PBE0, with the search for lower states, in our DFT code, 2 runs (108 atoms): 14 to 21 s each on one H200.", "single points in HSE06, then DD-PBE0, with the search for lower states, in our DFT code, 8 runs (109 atoms): 19 to 37 s each on one H100.", "relaxations of the film with the guest taken out, in r²SCAN at the searches' cutoff, in our DFT code, 2 runs (108 atoms): 240 to 352 s each on 4 vCPUs (AMD EPYC 9755).", "single points in r²SCAN, with the search for lower states, in our DFT code (108 atoms): 105 s on 8 vCPUs (AMD EPYC 9755).", "relaxations at each charge, in r²SCAN at the searches' cutoff, in our DFT code (109 atoms): 405 s on 4 vCPUs (AMD EPYC 9755).", "the free atom in r²SCAN, in our DFT code (1 atoms): 70 s on 8 vCPUs (AMD EPYC).", "the free atom in r²SCAN+rVV10, in our DFT code (1 atoms): 98 s on 8 vCPUs (AMD EPYC).", "the free atom in PBEsol, in our DFT code (1 atoms): 54 s on 8 vCPUs (AMD EPYC).", "the free atom in HSE06, in our DFT code (1 atoms): 101 s on 8 vCPUs (AMD EPYC).", "the free atom in DD-PBE0, in our DFT code (1 atoms): 152 s on 8 vCPUs (AMD EPYC).", "the guest's own crystal, relaxed in r²SCAN, in our DFT code (2 atoms): 36 s on 8 vCPUs (AMD EPYC).", "the guest's own crystal, relaxed in r²SCAN+rVV10, in our DFT code (2 atoms): 35 s on 8 vCPUs (AMD EPYC).", "the guest's own crystal, relaxed in PBEsol, in our DFT code (2 atoms): 18 s on 8 vCPUs (AMD EPYC)."]}